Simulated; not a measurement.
{"formula": "EuMg2", "space_group": "P6_3/mmc", "property": "magnetic moments under pressure", "method": {"name": "r²SCAN, from cells of slightly less and more volume with the shape and atoms relaxed, at 0 K", "program": "dft", "known_error": "In our tests of r²SCAN on three strongly magnetic metals, the net moment's fall with pressure was within 12% of the measured one in two of them, but three times too small in YFe₂, and in 29 crystals whose d ln m/d ln V was 1 or more, another meta-GGA found no magnetic order in half, and typically differed by a factor of two in the rest."}, "notes": ["The remaining notes are on the crystal's structure and ground state.", "r²SCAN puts Eu's filled 4f levels too high, which narrows the gap of a compound of divalent Eu or closes it, and its volume can be 5% too small.", "r²SCAN can choose the wrong magnetic order in a metal."], "caution": "The crystal's structure or ground state is in some doubt; see the notes after the results.", "values": {"log_moment_slope_with_log_volume": 0.02, "hydrostatic_bulk_modulus_GPa": 28.8}, "structure": {"cell": {"a": 6.296, "c": 10.198}, "sites": [["Eu", "4f", "1/3", "2/3", 0.0593], ["Mg", "2a", 0, 0, 0], ["Mg", "6h", 0.8331, 0.6662, 0.25]], "relaxed_in": "r²SCAN", "starting_structure": "a measured one from the Crystallography Open Database"}, "ground_state": {"method": "r²SCAN", "program": "dft", "energy_above_hull_meV_per_atom": 0, "magnetic_order": "antiferromagnetic"}, "notes_on_the_results": {"notes": ["With 2% less and more volume (steps of 0.02 in ln V), and the shape and atoms relaxed, in the same magnetic order, the pressure changes by +0.60 and −0.55 GPa, which is a bulk modulus of 28.8 GPa. Each 1% of volume changes a by 0.34% and c by 0.32%.", "The integral of the spin density's size, which is 2.54 μB per atom, changes by −0.05% when squeezed and by +0.05% when stretched, so d ln m/d ln V is 0.02.", "The remaining notes are on the crystal's structure and ground state.", "In its magnetic order, a distortion strains the crystal by up to 0.2% and shifts atoms by up to 0.02 Å, which is averaged out in the structure that is given."]}, "run_times": {"this_property": ["r²SCAN relaxation in a fixed cell, 6 runs (24 atoms, 144 k-points, spin-polarised): from 81 s (1 step) to 2.4 min (3 steps) on 16 vCPUs, summing to 11 min."]}}